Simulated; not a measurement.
{"formula": "Cr3MnRh12", "space_group": "P4/mmm", "property": "orbital make-up of the electronic states", "method": {"name": "r²SCAN, with Löwdin's projections of the states", "program": "our DFT code", "known_error": "In our tests on 61 crystals, our DFT code and VASP agreed within 0.05 eV on a centre and 1 point on a share nine times in ten, but another choice of orbitals often changes a share by 10 to 60% of itself, and typically moves a centre by 0.1 eV, or by 0.3 for an early metal's d and 0.7 for a metal's p."}, "notes": ["Our DFT code projects the states on free atoms' orbitals, made orthogonal by Löwdin's method, and our own script averages over energy, so counts and shares are approximate.", "A shell's centre is the mean energy of the middle 80% of its filled states, over all its element's atoms, and its marks are the means around their 10% and 90% points. Its count includes its share of the bonds, so a formally empty shell has one too.", "Energies are from the Fermi level, and states are counted down to −12 eV, or −17 for Cr 3d. A shell may have gaps between its marks, so its centre is a mean and needn't be a level. Weight in a distant band can pull a mark far out, and the centre too.", "Densities of states are of both spins, and are converged to about 5%, except beside narrow peaks and in dips. Those at the Fermi level are averaged over about 0.1 eV, so beside a steep edge they take in its tail.", "The rest of the states lies in shells that aren't named, such as most elements' outer s, or in no orbital, as between the atoms. Most metals' empty p shells aren't projected on, so their neighbours' counts and shares take in part of that weight.", "The remaining notes are on the crystal's structure and ground state.", "r²SCAN puts the magnetic metals Cr, Fe and Co too low in energy beside many of their compounds, so one that has been made can seem unstable, most of all where that element is among its competing phases.", "r²SCAN can give a metal moments that are too large, or that the real one lacks, and can choose the wrong order."], "values": {"filled_shells": {"Cr 3d": {"electrons_per_atom": 4.9, "centre_eV": -2.4, "lower_mark_eV": -4.9, "upper_mark_eV": -0.6}, "Mn 3d": {"electrons_per_atom": 5.5, "centre_eV": -3.19, "lower_mark_eV": -5.1, "upper_mark_eV": -1.2}, "Rh 4d": {"electrons_per_atom": 8.2, "centre_eV": -3.01, "lower_mark_eV": -5.2, "upper_mark_eV": -0.8}}, "states_at_the_fermi_level_per_eV_per_atom": 1.05, "mean_states_per_eV_per_atom_in_ranges_from_the_fermi_level": {"−1.5 to 0 eV": 1.21, "−0.3 to 0 eV": 0.97, "0 to 0.3 eV": 0.99, "0 to 1.5 eV": 0.89}, "shares_at_the_fermi_level_percent": {"Rh 4d": 72, "Cr 3d": 16, "Mn 3d": 3, "the rest": 8}, "states_at_the_fermi_level_per_eV_per_atom_of_its_element": {"Cr 3d": 0.9, "Mn 3d": 0.55, "Rh 4d": 1.01}}, "structure": {"cell": {"a": 3.789, "c": 15.172}, "sites": [["Cr", "1a", 0, 0, 0], ["Cr", "2g", 0, 0, 0.2499], ["Mn", "1b", 0, 0, 0.5], ["Rh", "1c", 0.5, 0.5, 0], ["Rh", "1d", 0.5, 0.5, 0.5], ["Rh", "2h", 0.5, 0.5, 0.2493], ["Rh", "4i", 0, 0.5, 0.1248], ["Rh", "4i", 0, 0.5, 0.3732]], "relaxed_in": "r²SCAN", "starting_structure": "a calculated one from the Alexandria database"}, "ground_state": {"method": "r²SCAN", "program": "our DFT code", "energy_above_hull_meV_per_atom": 4, "magnetic_order": "antiferromagnetic"}, "notes_on_the_results": {"notes": ["Within 1.5 eV of the Fermi level the density of states, per eV and atom and averaged over about 0.1 eV, is highest (1.54) at the lower end of that range. Within 1.5 eV of the Fermi level it is lowest (0.33) at the upper end of that range."]}, "run_times": {"this_property": ["Our DFT code, r²SCAN single point with density of states (32 atoms, 147 k-points, 720-point k-mesh for the density of states, spin-polarised): 3.5 min on 16 vCPUs (Intel Xeon)."]}}